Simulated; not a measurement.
{"formula": "Ti2CAs", "space_group": "R3m", "property": "plasma frequency and Fermi velocity", "method": {"name": "r²SCAN", "program": "The DFT code and BoltzTraP2 26.3.1", "known_error": "In our tests on 28 metals, its plasma frequencies missed the measured ones by 13% in the median and were mostly too high, most of all in the magnets Fe and FeSn, at 1.7 and 2.6 times the measured."}, "notes": ["BoltzTraP2 interpolated the bands from 438 irreducible k-points. The sums over the Fermi surface are at 300 K, without spin–orbit coupling. The plasma frequency is Drude's, unscreened. All electrons are taken to have one mean free path λ, which isn't calculated. Correlations that make electrons heavier are left out."], "values": {"plasma_frequency_eV": 4.57, "rms_fermi_velocity_1e5_m_per_s": 4.1, "resistivity_times_mean_free_path_1e-16_ohm_m2": 9.99, "lowest_plasma_frequency_eV": 4.34, "highest_plasma_frequency_eV": 4.99, "resistivity_times_mean_free_path_along_best_axis_1e-16_ohm_m2": 8.21, "resistivity_times_mean_free_path_along_worst_axis_1e-16_ohm_m2": 11.2}, "structure": {"cell": {"a": 3.162, "c": 18.383}, "sites": [["Ti", "3a", 0, 0, 0], ["Ti", "3a", 0, 0, 0.2089], ["C", "3a", 0, 0, 0.6025], ["As", "3a", 0, 0, 0.7723]], "relaxed_in": "r²SCAN", "starting_structure": "a calculated one from the Alexandria database"}, "ground_state": {"method": "r²SCAN", "program": "dft", "energy_above_hull_meV_per_atom": 78, "magnetic_order": "none"}, "notes_on_the_results": {"notes": ["The plasma frequency is 4.34 eV in the ab plane and 4.99 along c, with a root mean square of 4.57. On their own k-mesh, these sums have 0.63 states per eV and atom at the Fermi level.", "The resistivity times λ is 11.2 × 10⁻¹⁶ Ω m² in the ab plane and 8.21 along c, with a harmonic mean of 9.99.", "The remaining notes are on the crystal's structure and ground state.", "Another structure of this formula, one from Alexandria in space group P6_3/mmc, lies 64 meV per atom below the crystal."]}, "run_times": {"this_property": ["r²SCAN single point with band energies, 3 runs (4 atoms, 1,024 k-points): from 11 s (bands at 144 k-points) to 16 s (bands at 320 k-points) on 4 vCPUs (Intel Xeon), summing to 41 s.", "BoltzTraP2, band interpolation and Boltzmann transport, 2 runs (4 atoms, 4 bands): 4 s (144 irreducible k-points) and 4 s (438 irreducible k-points) on 4 vCPUs (AMD EPYC).", "Together these used 3.3 vCPU-minutes."]}}